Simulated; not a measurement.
{"formula": "MnSn2S4", "space_group": "Imma", "property": "barrier to an atom's migration", "of": {"atom": "S", "mechanism": "vacancy", "path": "the easiest"}, "method": {"name": "r²SCAN in a supercell, on paths from nudged elastic bands in the learned potential PET-OMat", "program": "The DFT code, with UPET 0.3.1 and ASE 3.30 for the paths", "known_error": "Nonmetals' vacancies in metals weren't tested against measurements, but plain r²SCAN missed 15 measured barriers of other vacancies by 0.12 eV on average; none of those tests was on a magnet."}, "notes": ["The barrier is the least energy, above the lowest form of one isolated vacancy, at which the hops that were found join into an endless path. The energy to make the vacancy, its binding to other defects, and zero-point motion are left out.", "The supercell has 56 atoms and repeats every 11.4 Å, with the crystal's lattice held. The vacancy is neutral, since the crystal comes out as a metal. If the real one has a gap, its vacancy may be charged, and have another barrier.", "The potential's own figures, the hops' lengths and the size corrections come from structures that the learned potential PET-OMat relaxed and DFT didn't. The potential was trained on PBE.", "Each energy has its own size correction, for the strain between the defect and its periodic copies, which the potential finds in a cell of 280 atoms.", "PET-OMat takes no spins as input, and learned mostly from parallel ones.", "An element's sites are numbered in the order in which the structure lists them.", "The search follows a limited number of forms and hops, and can miss a lower path.", "Fixed settings of the search for hops, unless a run says otherwise: BFGS relaxes the defect's forms to 0.015 eV/Å or for 150 steps, whichever comes first. Each hop is first relaxed halfway along, in up to 5 of the roomiest ways past the atoms in between. Only hops that may bear on a barrier, and a few more, get a band, by one of those ways. Another way gets one only if its middle lies below that band's top, so a lower way can be missed. A band starts with 5 to 9 images between its ends, and has springs of 1 eV/Å² and the improved tangent. FIRE moves it to 0.3 eV/Å or for 25 steps, and then, with its top image climbing and looser limits for the others, to 0.04 eV/Å or for 80 steps. A band that passes a resting place is split there. A top image that hasn't settled is then moved on its own, by BFGS. A hop is given up if its ends relax to other places, if over 0.12 eV/Å is left on its top image, or if an atom jumps over 2.2 Å between images. In a larger cell BFGS relaxes each form and saddle to 0.01 eV/Å or for 110 steps, with a saddle kept from moving along its unstable mode, or along its band if none is found. It counts as lost there if its fastest atom's distance to one of its 4 nearest neighbours changes by over 0.3 Å. Any band still running 120 minutes into the search is stopped, and so is any relaxation at 180 minutes.", "Fixed settings of the denser bands in PET-OMat: up to 12 hops that still have no saddle, and may decide the easiest path or the barrier that was asked for, get such bands from two starts, and keep the lower. Those have 7 to 35 images between their ends, whatever number the run has set, and springs of 5 eV/Å². FIRE moves them whole for up to 250 steps, and only then do their top images climb, by BFGS. They are given up 220 minutes into the search, and in this potential the search's other two limits on time are 180 minutes longer than usual.", "Fixed settings of DFT's correction of a hop: it takes up to 10 quasi-Newton steps, which start from the potential's force constants and move no atom over 0.2 Å. They end once the next is predicted to change the energy by under 0.02 eV, or 0.06 after the last that is allowed, and that change is added. A saddle whose first forces reach 0.15 eV/Å (rms) is also tested by a step off it, if any step is left.", "The values leave out spin–orbit coupling.", "The remaining notes are on the crystal's structure and ground state.", "Without a U, r²SCAN can turn an insulating sulfide or selenide with moments into a metal, as r²SCAN did GaV₄S₈ in our tests, though most such metals had no gap in HSE06 either.", "r²SCAN can give a metal moments that are too large, or that the real one lacks, and can choose the wrong order."], "caution": "Some of these results are doubtful; see the notes after them.", "structure": {"cell": {"a": 7.44, "b": 8.644, "c": 9.772}, "sites": [["Mn", "4c", 0.25, 0.25, 0.25], ["Sn", "4a", 0, 0, 0], ["Sn", "4e", 0, 0.25, 0.6846], ["S", "8h", 0, 0.0585, 0.2609], ["S", "8i", 0.2274, 0.25, -0.0144]], "relaxed_in": "r²SCAN", "starting_structure": "a calculated one from the Alexandria database"}, "values": {"barrier_eV": 0.43, "path_crosses_the_crystal": "along a", "hops_calculated_in_DFT": [{"between": "the split form on S1/S2 and S1", "atoms_move_by_Å": [3.73, 1.52], "saddle_above_the_lowest_form_eV": 0.43}, {"between": "the split form on S1/S2 and S1", "atoms_move_by_Å": [3.73, 1.52], "saddle_above_the_lowest_form_eV": 0.43}, {"between": "the split form on S1/S2 and the split form on S1/S2", "atoms_move_in_step": false, "atoms_move_by_Å": [3.73, 1.52, 1.52], "saddle_above_the_lowest_form_eV": 0.43}, {"between": "S1 and S1", "length_Å": 3.73, "direction": "in the ac plane", "saddle_above_the_lowest_form_eV": 0.43}, {"between": "the split form on S1/S2 and the split form on S1/S2", "atoms_move_in_step": false, "atoms_move_by_Å": [3.73, 1.52, 1.52], "saddle_above_the_lowest_form_eV": 0.43}], "energy_above_the_lowest_form_eV": {"the split form on S1/S2": 0.0, "S1": 0.04}, "neighbours_of_the_atom_that_moves_farthest": {"at_the_limiting_saddle": "1 Mn at 2.25 Å and 4 Sn at 2.86 to 3.01 Å", "nearest_other_atom_there": "S at 3.42 Å", "nearest_Mn_there_had_they_not_moved": "2.01 Å", "nearest_Mn_when_it_is_on_its_lattice_site": "2 at 2.49 Å"}, "size_correction_in_the_barrier_eV": -0.03, "by_the_learned_potential_alone": {"barrier_eV": 0.34, "energies_along_the_limiting_hop_without_size_correction_eV": [0.07, 0.06, 0.14, 0.3, 0.35, 0.35, 0.29, 0.15, 0.0], "limiting_hop_bows_by_Å": 0.5}}, "ground_state": {"method": "r²SCAN", "program": "dft", "energy_above_hull_meV_per_atom": 112, "magnetic_order": "ferromagnetic"}, "notes_on_the_results": {"notes": ["As the potential relaxes it, without DFT, the vacancy is lowest at S1. It is 0.08 eV higher when split, with one S between two empty sites, S1 and S2, that lie 3.60 Å apart (that S has 1 Mn at 2.31 Å and 2 Sn at 2.57 to 2.65 Å); and 0.18 eV higher at S2 (1 atom of Sn has moved 1.2 Å).", "The potential's figures are counted from its own lowest form, which it puts 0.08 eV below the one that is lowest in r²SCAN.", "The path also needs 1 other kind of hop, with a lower saddle, which this calculation left to the potential.", "The supercell's net moment is 35.3 μB with the vacancy at rest, and 34.0 at the saddle. Each was started from one pattern of spins, and other states of the spins or orbitals, which weren't searched, could shift the barrier.", "On the potential's vacancy and saddle, r²SCAN found forces of 0.26 eV/Å (rms). Relaxing them in r²SCAN moved atoms by up to 0.34 Å. That took 5 steps for the vacancy and 7 steps for the saddle.", "Of 40 candidate hops, the potential has a finished band for 33. The search dropped 2 of the 40 beforehand, for lying over about 5 eV halfway or for sliding to another resting place. With no correction for the cell's size, it has the limiting hop's top at 0.35 eV. The lowest hops that this calculation left to the potential are one from the split form on S1/S2 to S1, of 1.52 Å, with its top at 0.07 eV; one from the split form on S1/S2 to S2, of 2.28 Å, at 0.21 eV; one from S1 to S1, of 3.31 Å along b, at 0.67 eV. Those with no finished band include one from the split form on S1/S2 to S2, in which 2 atoms move, by 3.97 and 1.52 Å, whose roughly relaxed middle lies at 1.17 eV.", "Joining hops into one network in all three directions takes 0.45 eV without a size correction, by a calculation that rests partly on structures which only the potential relaxed.", "In the supercell the potential has 0.35 eV for the saddle that limits its own easiest path, and on the same structures, with no atom moved, a second potential, MACE-MPA-0, has 0.32 eV."]}, "run_times": {"this_property": ["The learned potential PET-OMat, relaxations and nudged elastic bands for a vacancy's hops, then single points of the smaller cell in MACE-MPA-0 (55 atoms, at least 33 paths, minima and saddles relaxed again with 279 atoms): 27 min on 16 vCPUs (AMD EPYC).", "The learned potential PET-OMat, finite-difference Hessian to precondition DFT's steps, 7 runs (55 atoms): 25 to 44 s each on 4 vCPUs, summing to 4.1 min.", "r²SCAN single point, 54 runs (55 atoms, 4×4×4 k-mesh, spin-polarised): 99 s to 11 min each on 16 vCPUs, summing to 5.2 h.", "Together these used 91 vCPU-hours."]}}